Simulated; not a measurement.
{"formula": "CrV5O12", "space_group": "C2", "property": "band gap and magnetic moments under pressure", "method": {"name": "r²SCAN+U (U = 1 eV on Cr and 1 eV on V), from cells of slightly less and more volume with the shape and atoms relaxed, at 0 K", "program": "dft", "known_error": "In our tests of r²SCAN on nine mostly stiff crystals without moments, the gap's dE/d ln V was on average 1.0 eV from the measured one and its dE/dP 7 meV per GPa, though a soft crystal's error per GPa can be many times that, and those tests say nothing of a magnet's slopes."}, "notes": ["The remaining notes are on the crystal's structure and ground state.", "In our tests on oxides, the gap in r²SCAN with a U missed measured ones by 0.5 eV on average, and was about as often too wide as too narrow.", "r²SCAN+U can choose the wrong magnetic order, or give one to a crystal that really has none."], "values": {"gap_slope_with_pressure_meV_per_GPa": -34.0, "gap_slope_with_log_volume_eV": 2.51, "least_direct_gap_slope_with_log_volume_eV": 2.77, "log_moment_slope_with_log_volume": 0.15, "hydrostatic_bulk_modulus_GPa": 73.9}, "structure": {"cell": {"a": 10.219, "b": 8.973, "c": 5.443, "beta": 110.25}, "sites": [["Cr", "2a", 0, 0.0005, 0], ["V", "2b", 0, 0.1624, 0.5], ["V", "4c", 0.208, 0.679, 0.0279], ["V", "4c", 0.2185, 0.4689, 0.5635], ["O", "4c", 0.098, 0.0096, 0.3818], ["O", "4c", 0.113, 0.1573, 0.8954], ["O", "4c", 0.1307, 0.3087, 0.4647], ["O", "4c", 0.1368, 0.6076, 0.721], ["O", "4c", 0.1585, 0.5757, 0.2379], ["O", "4c", 0.1641, 0.8668, 0.0492]], "relaxed_in": "r²SCAN+U (U = 1 eV on Cr and 1 eV on V)", "starting_structure": "a calculated one from the Alexandria database"}, "ground_state": {"method": "r²SCAN+U", "program": "dft", "energy_above_hull_meV_per_atom": 59, "band_gap_eV": 0.97, "magnetic_order": "ferromagnetic"}, "notes_on_the_results": {"notes": ["With 2% less and more volume (steps of 0.02 in ln V), and the shape and atoms relaxed, in the same magnetic order, the pressure changes by +1.55 and −1.41 GPa, which is a bulk modulus of 73.9 GPa. Each 1% of volume changes a by 0.29%, b by 0.26% and c by 0.32%, and the angles too.", "The r²SCAN+U gap changes by −54 meV when squeezed and by +46 meV when stretched, so dE/d ln V is 2.51 eV and dE/dP is −34.0 meV per GPa.", "The least direct gap changes by −52 meV when squeezed and by +59 meV when stretched, so its dE/d ln V is 2.77 eV and its dE/dP is −37.5 meV per GPa.", "The integral of the spin density's size, which is 0.45 μB per atom, changes by −0.31% when squeezed and by +0.31% when stretched, so d ln m/d ln V is 0.15. The net moment doesn't change."]}, "run_times": {"this_property": ["r²SCAN+U relaxation in a fixed cell, 9 runs (18 atoms, 168 k-points, spin-polarised): from 62 s (4 steps) to 2.7 min (7 steps) on 16 vCPUs (AMD EPYC), summing to 13 min.", "r²SCAN+U single point with band energies, 3 runs (18 atoms, 168 k-points, bands at 62 k-points, spin-polarised): 33 to 44 s each on 16 vCPUs (AMD EPYC), summing to 1.8 min.", "Together these used 4.1 vCPU-hours."]}}